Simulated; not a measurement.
{"formula": "Ca5Ge3O11", "space_group": "P-1", "property": "point defect", "of": {"defect": "Li on Ca's site", "site": ["Ca", "2i", 0.0747, 0.4506, 0.7536]}, "method": {"name": "HSE06 supercell at one k-point, with the atoms held where r²SCAN left them after a search in PBEsol, and corrected for its size", "program": "VASP 6.6.1, with our DFT code for the band gap and the permittivities, and pydefect 0.10.1 for the correction", "known_error": "Only two deep acceptors' levels were checked, which were 0.06 and 0.13 eV deeper than measured; it binds localised holes less deeply than our study in r²SCAN, by up to 2 eV in the widest gaps."}, "notes": ["This Li has no valence electron left to give once the defect's charge is −1, so at +1 the further holes are on the host's atoms. Only the nearest neighbours are listed, so longer bonds may be left out.", "The remaining notes are on the crystal's structure and ground state.", "The gap in r²SCAN is typically 20 to 30% too narrow, by our tests."], "caution": "Some of these results are doubtful; see the notes after them.", "structure": {"cell": {"a": 6.96, "b": 6.981, "c": 11.019, "alpha": 85.45, "beta": 84.47, "gamma": 77.53}, "sites": [["Ca", "2i", 0.0032, 0.0325, 0.2431], ["Ca", "2i", 0.0747, 0.4506, 0.7536], ["Ca", "2i", 0.2887, 0.7009, 0.0044], ["Ca", "2i", 0.318, 0.6743, 0.4931], ["Ca", "2i", 0.4596, 0.0947, 0.7681], ["Ge", "2i", 0.1939, 0.1828, 0.4636], ["Ge", "2i", 0.2059, 0.2142, 0.0159], ["Ge", "2i", 0.4542, 0.4263, 0.2675], ["O", "2i", 0.0107, 0.6859, 0.8946], ["O", "2i", 0.0251, 0.7118, 0.6051], ["O", "2i", 0.1319, 0.1533, 0.8766], ["O", "2i", 0.1645, 0.1579, 0.621], ["O", "2i", 0.248, 0.5779, 0.2117], ["O", "2i", 0.2834, 0.9664, 0.3873], ["O", "2i", 0.2924, 0.9941, 0.1025], ["O", "2i", 0.3658, 0.3414, 0.4237], ["O", "2i", 0.3742, 0.3612, 0.9633], ["O", "2i", 0.3991, 0.7788, 0.7956], ["O", "2i", 0.4085, 0.4274, 0.6696]], "relaxed_in": "r²SCAN", "starting_structure": "a measured one from the Crystallography Open Database"}, "values": {"host_band_gap_eV": 5.19, "stable_charges": [1, -1], "transition_levels": [{"charges": "+1/-1", "above_valence_band_eV": 1.01, "below_conduction_band_eV": 4.18}]}, "ground_state": {"method": "r²SCAN", "program": "our DFT code", "energy_above_hull_meV_per_atom": 10, "magnetic_order": "none"}, "notes_on_the_results": {"notes": ["Charges from +3 to −1 were calculated, in a supercell of 114 atoms whose images lie 10.9 Å apart. There, at one mean-value k-point, away from Γ, VASP relaxed 17 defect structures with PBEsol, and then, with r²SCAN, the best at each charge that the defect held. A relaxation stops, often at its first step in the second functional, once it is predicted to gain under 4 meV more in the first or 8 meV in the second, and that gain is counted. One that runs out of steps may have up to 50 meV left. The size correction (after Kumagai and Oba) uses a static permittivity of 8.8 to 12.8 by axis. Of three sites it is on the one that is lowest at a charge of −1, by 0.20 and 0.63 eV in PBEsol. Its other charges were started only there, and on another site its levels may differ. Of the five sites that Ca has, only three were calculated.", "VASP then ran HSE06 on three of the defect's structures and on the perfect cell, with the atoms held. Those are the states that were stable in r²SCAN or might become so, and the hybrid hasn't tested any other charge. The valence-band top is the perfect cell's highest level, moved by r²SCAN's step from its k-point to the true top, and the gap of 5.2 eV is HSE06's by our DFT code.", "As the Fermi level rises through the gap, the defect's charge goes from +1 to −1. (+1/−1) lies 1.01 eV above the valence-band top and 4.18 eV below the conduction-band bottom. It takes more than one electron at once (negative U), and there the charge 0 lies 0.18 eV higher.", "Counting from the valence-band top, the study from r²SCAN's energies, in the same gap, has (+1/0) unsettled at 0.40 eV; (0/−1) at 1.44 eV. That study's energy at a charge of 0 isn't plain r²SCAN's, whose self-interaction tends to spread a carrier. The trapped hole's energy is taken from its orbital, as calculated in the same structure without that carrier.", "At a charge of −1, it has 4 O at 1.93 to 2.35 Å, where Ca had 6 O at 2.29 to 2.54 Å (of which 2 O are now 2.81 to 3.65 Å away), and lies 0.5 Å off the site, and one O atom has moved 0.8 Å away from the defect's site. At a charge of +1, it has 6 O at 2.06 to 2.43 Å, where Ca had 6 O at 2.29 to 2.54 Å, and lies 0.4 Å off the site, and one O atom has moved 1.2 Å off its site, and two O have formed a bond of 1.50 Å.", "At a charge of +1, HSE06 leaves a force of 1.1 eV/Å, net of any in the perfect cell, on an atom, so that state might gain up to some tenths of an eV by relaxing. With self-interaction taken out, the study in r²SCAN traps a hole 1.44 eV from the valence-band top, at a charge of 0. Methods can differ by half an eV or more on such a carrier, even on one structure.", "HSE06 often makes so wide a gap too narrow, by a few tenths of an eV or, in the widest, by over 2 eV, so levels may lie further from one edge or both than is given, and one just inside the true gap may be missed."]}, "run_times": {"this_property": ["Our DFT code, r²SCAN single point (38 atoms, 18 k-points): 9 s on 16 vCPUs (AMD EPYC).", "Our DFT code, HSE06 single point with band energies (38 atoms, 12 k-points, bands at 2 k-points): 4.3 min on 16 vCPUs (AMD EPYC).", "Our DFT code, r²SCAN single point with band energies (38 atoms, 48 k-points, bands at 4 k-points): 20 s on 16 vCPUs (AMD EPYC).", "Our DFT code, r²SCAN DFPT Γ-point phonons, permittivity and Born charges with their ground state (38 atoms, 18 k-points, further k-points of its own for the field's response): 2.5 min on 16 vCPUs (AMD EPYC).", "pydefect, finite-size charge corrections, 29 runs: 2 to 9 s each on 4 vCPUs, summing to 1.7 min.", "Its runs, timed or not, include those on the perfect crystal, and the semilocal search for the defect's structures."]}}